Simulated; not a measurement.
{"formula": "LiBr·H2O", "space_group": "Cmcm", "property": "Seebeck coefficient against doping and temperature", "of": {"carriers": "electrons"}, "method": {"name": "Boltzmann equation at a constant relaxation time, on r²SCAN's bands with spin–orbit coupling", "program": "The DFT code and BoltzTraP2 26.3.1", "known_error": "In our only tests with gaps over 1 eV in r²SCAN, on three oxides and TiCoSb, whose gaps reach 2.2 eV, it fell short of all 14 measured coefficients, typically by a third."}, "notes": ["BoltzTraP2 interpolated the bands from 189 k-points that symmetry leaves distinct, and misses further points near the edges by about 1 meV.", "Each mass is that of one parabolic band with as many electrons and the same conductivity or Seebeck coefficient.", "The values without an axis are for grains of all orientations side by side.", "While one sign of carrier conducts, the coefficient depends on how the relaxation time changes with energy, and not on its length. The second set of values has scattering in proportion to the density of states, which in doped crystals missed measurements by more, nearly always falling short, and sometimes had the wrong sign.", "The highest power factor is sought among the dopings of 10¹⁷ to 10²¹ per cm³ that give the coefficient the carriers' own sign, and leave the Fermi level within 0.5 eV of the gap.", "Doping only moves the Fermi level in the static crystal's bands, which is crude at 10²¹ per cm³. Phonon drag and polarons are left out, and whether the crystal can be so doped or so heated isn't calculated.", "The remaining notes are on the crystal's structure and ground state.", "The gap in r²SCAN is typically 20 to 30% too narrow, by our tests."], "caution": "Some of these results are doubtful; see the notes after them.", "structure": {"cell": {"a": 8.062, "b": 7.97, "c": 7.898}, "sites": [["Li", "4a", 0, 0, 0], ["Li", "4c", 0, 0.3068, 0.25], ["O", "8f", 0, 0.2573, -0.0013], ["H", "16h", 0.0946, 0.3056, 0.5614], ["Br", "8g", 0.2432, 0.0258, 0.25]], "relaxed_in": "r²SCAN", "starting_structure": "a measured one from the Crystallography Open Database"}, "values": {"net_doping_per_cm3": [1e+18, 1e+19, 1e+20, 1e+21], "seebeck_coefficient_microvolt_per_K": {"300 K": [-375, -187, -56, null], "600 K": [-465, -271, -105, null], "900 K": [-519, -323, -144, null]}, "seebeck_coefficient_with_scattering_by_density_of_states_microvolt_per_K": {"300 K": [-326, -146, -34, null], "600 K": [-416, -224, -70, null], "900 K": [-468, -273, -101, null]}, "seebeck_coefficient_by_axis_microvolt_per_K": {"a": {"300 K": [-375, -187, -56, null], "600 K": [-466, -271, -105, null], "900 K": [-520, -324, -145, null]}, "b": {"300 K": [-375, -187, -56, null], "600 K": [-465, -271, -104, null], "900 K": [-518, -322, -144, null]}, "c": {"300 K": [-375, -187, -56, null], "600 K": [-465, -271, -105, null], "900 K": [-519, -322, -143, null]}}, "conductivity_over_relaxation_time_1e18_per_ohm_m_s": {"300 K": [0.07, 0.69, 6.5, null], "600 K": [0.068, 0.67, 6.4, null], "900 K": [0.066, 0.65, 6.3, null]}, "conductivity_over_relaxation_time_by_axis_1e18_per_ohm_m_s": {"a": {"300 K": [0.06, 0.6, 5.6, null], "600 K": [0.058, 0.58, 5.5, null], "900 K": [0.057, 0.56, 5.4, null]}, "b": {"300 K": [0.076, 0.76, 7.1, null], "600 K": [0.074, 0.74, 7.0, null], "900 K": [0.072, 0.71, 6.8, null]}, "c": {"300 K": [0.073, 0.73, 6.8, null], "600 K": [0.071, 0.7, 6.7, null], "900 K": [0.069, 0.68, 6.6, null]}}, "fermi_level_above_the_conduction_band_bottom_eV": {"300 K": [-0.05, 0.03, 0.19, null], "600 K": [-0.15, -0.02, 0.17, null], "900 K": [-0.27, -0.09, 0.15, null]}, "conductivity_mass_in_electron_masses": {"300 K": [0.4, 0.41, 0.43, null], "600 K": [0.42, 0.42, 0.44, null], "900 K": [0.43, 0.43, 0.45, null]}, "seebeck_mass_in_electron_masses": {"300 K": [0.4, 0.4, 0.41, null], "600 K": [0.4, 0.4, 0.41, null], "900 K": [0.41, 0.41, 0.41, null]}, "highest_power_factor_over_relaxation_time_1e10_W_per_m_K2_s": {"300 K": 2.6, "600 K": 7.2, "900 K": 13}, "doping_at_that_power_factor_per_cm3": {"300 K": 2e+19, "600 K": 6e+19, "900 K": 1e+20}, "seebeck_coefficient_at_that_power_factor_microvolt_per_K": {"300 K": -130, "600 K": -135, "900 K": -134}, "gap_of_these_bands_eV": 5.1}, "ground_state": {"method": "r²SCAN", "program": "dft", "energy_above_hull_meV_per_atom": 0, "magnetic_order": "none"}, "notes_on_the_results": {"notes": ["The bands have a gap of 5.10 eV, against a gap of 5.13 eV without spin–orbit coupling.", "Within 0.3 eV of their bottom, the conduction bands have minima at Γ (one valley).", "A null Seebeck coefficient at one doping is where the Fermi level would lie over 0.5 eV beyond the gap, which wasn't calculated."]}, "run_times": {"this_property": ["r²SCAN+SOC single point with band energies, 3 runs (20 atoms, 32 k-points): from 12 s (bands at 36 k-points) to 25 s (bands at 146 k-points) on 16 vCPUs (AMD EPYC), summing to 49 s.", "BoltzTraP2, band interpolation and Boltzmann transport (20 atoms, 11 bands, 189 irreducible k-points): 7 s on 4 vCPUs (AMD EPYC).", "BoltzTraP2, band interpolation and search for valleys (20 atoms, 11 bands, 189 irreducible k-points): 3 s on 4 vCPUs (AMD EPYC).", "Together these used 14 vCPU-minutes."]}}